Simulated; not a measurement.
{"formula": "BaHfSi3O9", "space_group": "P-6c2", "property": "point defect", "of": {"defect": "Nb on Hf's site"}, "method": {"name": "HSE06 supercell at one k-point, with the atoms held where r²SCAN left them after a search in PBEsol, and corrected for its size", "program": "VASP 6.6.1, with our DFT code for the band gap and the permittivities, and pydefect 0.10.1 for the correction", "known_error": "Twenty donors' levels were 0.13 eV from measured ones on average, but the eight deeper than 0.1 eV were 0.3 off and the worst 1.2."}, "notes": ["Charges from +1 to −3 were calculated, in a supercell of 84 atoms whose images lie 10.0 Å apart. There, at one mean-value k-point, away from Γ, VASP relaxed 18 defect structures with PBEsol, and then, with r²SCAN, the best at each charge that the defect held. A relaxation stops, often at its first step in the second functional, once it is predicted to gain under 4 meV more in the first or 8 meV in the second, and that gain is counted. One that runs out of steps may have up to 50 meV left. The size correction (after Kumagai and Oba) uses a static permittivity of 8.5 to 8.9 by axis.", "Where Nb has a partly filled d or f shell, its levels are less sure, since its structures and spins come from semilocal functionals, and a hybrid too can misplace such a shell.", "Each charge's spin was chosen at a k-point that splits degenerate levels, and in PBEsol unless another came close there, so a higher one may be the true one. Only the nearest neighbours are listed, so longer bonds may be left out.", "The remaining notes are on the crystal's structure and ground state.", "The gap in r²SCAN is typically 20 to 30% too narrow, by our tests."], "caution": "Some of these results are doubtful; see the notes after them.", "values": {"host_band_gap_eV": 6.48, "stable_charges": [1, 0, -1], "further_charges_may_be_stable": true, "transition_levels": [{"charges": "+1/0", "above_valence_band_eV": 3.89, "below_conduction_band_eV": 2.59}, {"charges": "0/-1", "above_valence_band_eV": 5.25, "below_conduction_band_eV": 1.22}]}, "structure": {"cell": {"a": 6.772, "c": 10.021}, "sites": [["Ba", "2a", 0, 0, 0], ["Hf", "2c", "1/3", "2/3", 0], ["Si", "6k", 0.4443, 0.0529, 0.25], ["O", "6k", 0.4202, 0.2827, 0.25], ["O", "12l", 0.0869, 0.4081, 0.1165]], "relaxed_in": "r²SCAN", "starting_structure": "a calculated one from the Materials Project"}, "ground_state": {"method": "r²SCAN", "program": "our DFT code", "energy_above_hull_meV_per_atom": 0, "magnetic_order": "none"}, "notes_on_the_results": {"notes": ["VASP then ran HSE06 on four of the defect's structures and on the perfect cell, with the atoms held. Those are the states that were stable in r²SCAN or might become so, with any other spin that lay lowest in PBEsol but that neither of the two could hold, and the hybrid hasn't tested any other charge. The valence-band top is the perfect cell's highest level, moved by r²SCAN's step from its k-point to the true top, and the gap of 6.5 eV is HSE06's by our DFT code. These values leave out spin–orbit coupling, which hardly changes the ground state's gap.", "As the Fermi level rises through the gap, the defect's charge goes from +1 to 0, then −1. (+1/0) lies 3.89 eV above the valence-band top and 2.59 eV below the conduction-band bottom. (0/−1) lies 5.25 eV above the valence-band top and 1.22 eV below the conduction-band bottom.", "Counting from the valence-band top, the study from r²SCAN's energies, in the same gap, has (+1/0) at 4.11 eV; (0/−1) at 5.35 eV.", "At a charge of +1, it has 6 O at 2.00 Å, where Hf had 6 O at 2.07 Å. At a charge of 0, with one unpaired electron and 91% of the atoms' spin on one Nb, it has 6 O at 2.02 to 2.11 Å, where Hf had 6 O at 2.07 Å. At a charge of −1, with two unpaired electrons and 96% of the atoms' spin on one Nb, it has 6 O at 2.13 to 2.21 Å, where Hf had 6 O at 2.07 Å.", "At a charge of −3 the run of a structure that isn't among the stable ones in r²SCAN didn't finish soundly, and is left out.", "HSE06 often makes so wide a gap too narrow, by a few tenths of an eV or, in the widest, by over 2 eV, so levels may lie further from one edge or both than is given, and one just inside the true gap may be missed."]}, "run_times": {"this_property": ["Our DFT code, r²SCAN single point (28 atoms, 48 k-points): 12 s on 4 vCPUs (AMD EPYC 9R45).", "Our DFT code, HSE06 single point with band energies (28 atoms, 18 k-points, bands at 1 k-point): 69 s on 16 vCPUs (AMD EPYC).", "Our DFT code, r²SCAN single point with band energies (28 atoms, 75 k-points, bands at 4 k-points): 25 s on 4 vCPUs (AMD EPYC).", "Our DFT code, r²SCAN DFPT Γ-point phonons, permittivity and Born charges with their ground state (28 atoms, 48 k-points, further k-points of its own for the field's response): 93 s on 16 vCPUs (AMD EPYC).", "pydefect, finite-size charge corrections, 21 runs: 2 to 3 s each on 4 vCPUs, summing to 45 s.", "Its runs, timed or not, include those on the perfect crystal, and the semilocal search for the defect's structures."]}}